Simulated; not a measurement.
{"formula": "Ta3N5", "space_group": "Cmcm", "property": "formation and cohesive energy", "units": {"formation energy": "eV per atom", "cohesive energy": "eV per atom"}, "notes": ["The measured volume is a single paper's, mostly at room temperature, and other papers' can differ from it by 1 or 2%.", "These energies are for 0 K, without zero-point motion, and without spin–orbit coupling unless their method names it.", "The starting structure is a measured one from the Crystallography Open Database, with 16 atoms in the primitive cell.", "A method without structure_from relaxed the crystal itself. Its time sums all of its runs on this crystal, with any search of magnetic orders. A method with structure_from starts from that ground state, whose runs its time leaves out, and so does one with relaxed_again_from, which then relaxes the crystal by its own method. Runs on elements and free atoms, which many crystals share, are mostly left out too. Machines differ, so like runs' times can differ severalfold. K-points are counted before symmetry."], "calculated": {"the local density approximation": [{"method": "LDA", "program": "our DFT code", "notes": ["Its PAW files were made for PBE, and in tests two programs' LDA formation energies typically differed by 0.01 eV per atom, and by 0.02 in oxides."], "values": {"formation energy": -1.346}, "vCPU_hours": 0.074, "longest_run": "Our DFT code, LDA single point with band energies (16 atoms, 48 k-points, bands at 83 k-points): 14 s on 4 vCPUs (Intel Xeon)"}], "GGAs": [{"method": "AM05", "program": "VASP 6.6.1", "notes": ["H₂ and N₂ may have been run in smaller boxes in this functional, which moves their energies by about 4 and 3 meV per atom."], "values": {"formation energy": -1.042}}, {"method": "BLYP", "program": "our DFT code", "values": {"formation energy": -1.09}, "vCPU_hours": 0.076, "longest_run": "Our DFT code, BLYP single point with band energies (16 atoms, 48 k-points, bands at 24 k-points): 14 s on 4 vCPUs (Intel Xeon)"}, {"method": "PBE", "program": "VASP 6.6.1", "values": {"formation energy": -1.039}}, {"method": "PBE", "program": "our DFT code", "values": {"formation energy": -1.038}, "vCPU_hours": 0.064, "longest_run": "Our DFT code, PBE relaxation (16 atoms, 48 k-points, 7 steps): 12 s on 4 vCPUs (Intel Xeon)"}, {"method": "PBEsol", "program": "our DFT code", "values": {"formation energy": -1.148}, "vCPU_hours": 0.064, "longest_run": "Our DFT code, PBEsol single point (16 atoms, 48 k-points, spin-polarised): 13 s on 4 vCPUs (AMD EPYC)"}, {"method": "PBEsol", "program": "VASP 6.6.1", "values": {"formation energy": -1.155}}, {"method": "revPBE", "program": "our DFT code", "values": {"formation energy": -0.903}, "vCPU_hours": 0.063, "longest_run": "Our DFT code, revPBE single point with band energies (16 atoms, 48 k-points, bands at 82 k-points): 13 s on 4 vCPUs (AMD EPYC)"}, {"method": "RPBE", "program": "our DFT code", "values": {"formation energy": -0.891}, "vCPU_hours": 0.073, "longest_run": "Our DFT code, RPBE single point with band energies (16 atoms, 48 k-points, bands at 82 k-points): 14 s on 4 vCPUs (Intel Xeon)"}], "GGAs with dispersion forces": [{"method": "BEEF-vdW", "program": "VASP 6.6.1", "values": {"formation energy": -0.984}}, {"method": "optB86b-vdW", "program": "VASP 6.6.1", "values": {"formation energy": -1.197}}, {"method": "optB88-vdW", "program": "VASP 6.6.1", "values": {"formation energy": -1.244}}, {"method": "PBE+D3", "program": "our DFT code", "values": {"formation energy": -1.074}, "vCPU_hours": 0.069, "longest_run": "Our DFT code, PBE+D3 single point with band energies (16 atoms, 48 k-points, bands at 82 k-points): 14 s on 4 vCPUs (Intel Xeon)"}, {"method": "rev-vdW-DF2", "program": "VASP 6.6.1", "values": {"formation energy": -1.177}}, {"method": "revPBE+D3", "program": "our DFT code", "values": {"formation energy": -0.993}, "vCPU_hours": 0.062, "longest_run": "Our DFT code, revPBE+D3 single point with band energies (16 atoms, 48 k-points, bands at 83 k-points): 13 s on 4 vCPUs (AMD EPYC)"}, {"method": "rVV10", "program": "VASP 6.6.1", "values": {"formation energy": -1.123}}, {"method": "vdW-DF-cx", "program": "VASP 6.6.1", "values": {"formation energy": -1.168}}, {"method": "vdW-DF2", "program": "VASP 6.6.1", "values": {"formation energy": -1.165}}, {"method": "vdW-DF3-opt2", "program": "VASP 6.6.1", "values": {"formation energy": -1.21}}], "meta-GGAs": [{"method": "LAK", "program": "VASP 6.6.1", "values": {"formation energy": -1.299}}, {"method": "MS2", "program": "VASP 6.6.1", "values": {"formation energy": -1.043}}, {"method": "OFR2", "program": "VASP 6.6.1", "notes": ["In our tests this functional took one or more elements, which it isn't run on, to energies that seem too low by over 0.1 eV per atom. A compound could do the same."], "values": {"formation energy": -1.203}}, {"method": "revTPSS", "program": "VASP 6.6.1", "notes": ["In our tests this functional took one or more elements, which it isn't run on, to energies that seem too low by over 0.1 eV per atom. A compound could do the same."], "values": {"formation energy": -1.002}}, {"method": "r²SCAN", "program": "our DFT code", "values": {"formation energy": -1.274, "cohesive energy": 7.25}, "vCPU_hours": 0.16, "longest_run": "Our DFT code, r²SCAN relaxation (16 atoms, 48 k-points, 7 steps): 84 s on 4 vCPUs (Intel Xeon)"}, {"method": "r²SCAN", "program": "VASP 6.6.1", "values": {"formation energy": -1.272, "cohesive energy": 7.22}}, {"method": "r²SCAN", "program": "ABINIT 10.8.3", "notes": ["With this program's PAW files, the formation energies of some oxides, nitrides and fluorides lay 0.04 to 0.07 eV per atom from another program's in tests."], "values": {"formation energy": -1.262}}, {"method": "r²SCAN+D3", "program": "our DFT code", "values": {"formation energy": -1.294}, "vCPU_hours": 0.099, "longest_run": "Our DFT code, r²SCAN+D3 single point with band energies (16 atoms, 48 k-points, bands at 19 k-points): 15 s on 4 vCPUs (Intel Xeon)"}, {"method": "r²SCAN+D4", "program": "our DFT code", "values": {"formation energy": -1.327}, "vCPU_hours": 0.09, "longest_run": "Our DFT code, r²SCAN+D4 single point with band energies (16 atoms, 48 k-points, bands at 19 k-points): 16 s on 4 vCPUs (Intel Xeon)"}, {"method": "r²SCAN+rVV10", "program": "our DFT code", "values": {"formation energy": -1.316, "cohesive energy": 7.44}, "vCPU_hours": 0.14, "longest_run": "Our DFT code, r²SCAN+rVV10 single point (16 atoms, 48 k-points, spin-polarised): 14 s on 4 vCPUs (AMD EPYC)"}, {"method": "r²SCAN-L", "program": "VASP 6.6.1", "notes": ["In our tests this functional took one or more elements, which it isn't run on, to energies that seem too low by over 0.1 eV per atom. A compound could do the same."], "values": {"formation energy": -1.2}}, {"method": "SCAN", "program": "VASP 6.6.1", "values": {"formation energy": -1.212}}, {"method": "r²SCAN+rVV10, corrected for spin–orbit coupling", "program": "our DFT code", "structure_from": "r²SCAN+rVV10", "spin_orbit_shift_from": {"formation energy": "r²SCAN+rVV10+SOC in our DFT code"}, "values": {"formation energy": -1.31}, "vCPU_hours": 0.089, "longest_run": "Our DFT code, r²SCAN+rVV10+SOC single point with band energies (16 atoms, 30 k-points, bands at 13 k-points): 20 s on 16 vCPUs (AMD EPYC)"}, {"method": "r²SCAN, corrected for spin–orbit coupling", "program": "our DFT code", "structure_from": "r²SCAN", "spin_orbit_shift_from": {"formation energy": "r²SCAN+SOC in our DFT code"}, "values": {"formation energy": -1.268}, "vCPU_hours": 0.1, "longest_run": "Our DFT code, r²SCAN+SOC single point with band energies (16 atoms, 30 k-points, bands at 13 k-points): 23 s on 16 vCPUs (AMD EPYC)"}], "hybrid functionals": [{"method": "B3LYP", "program": "our DFT code", "values": {"formation energy": -1.209}, "vCPU_hours": 0.57, "longest_run": "Our DFT code, B3LYP single point with band energies (16 atoms, 81 k-points, bands at 7 k-points): 56 s on 16 vCPUs (AMD EPYC)"}, {"method": "HSE06", "program": "our DFT code", "values": {"formation energy": -1.149}, "vCPU_hours": 1.2, "longest_run": "Our DFT code, HSE06 relaxation (16 atoms, 24 k-points, 6 steps): 2.1 min on 16 vCPUs (Intel Xeon)"}, {"method": "HSE06+D3", "program": "our DFT code", "values": {"formation energy": -1.136}, "vCPU_hours": 0.35, "longest_run": "Our DFT code, HSE06+D3 relaxation (16 atoms, 24 k-points, 6 steps): 28 s on 16 vCPUs (AMD EPYC)"}, {"method": "HSEsol", "program": "our DFT code", "values": {"formation energy": -1.234}, "vCPU_hours": 1.4, "longest_run": "Our DFT code, HSEsol relaxation (16 atoms, 24 k-points, 7 steps): 2.5 min on 16 vCPUs (Intel Xeon)"}, {"method": "PBE0", "program": "our DFT code", "values": {"formation energy": -1.164}, "vCPU_hours": 0.52, "longest_run": "Our DFT code, PBE0 relaxation (16 atoms, 24 k-points, 6 steps): 60 s on 16 vCPUs (AMD EPYC)"}, {"method": "r²SCAN0", "program": "our DFT code", "values": {"formation energy": -1.318}, "vCPU_hours": 0.94, "longest_run": "Our DFT code, r²SCAN0 single point with band energies (16 atoms, 81 k-points, bands at 7 k-points): 96 s on 16 vCPUs (Intel Xeon)"}, {"method": "r²SCANh", "program": "our DFT code", "values": {"formation energy": -1.29}, "vCPU_hours": 0.3, "longest_run": "Our DFT code, r²SCANh relaxation (16 atoms, 24 k-points, 6 steps): 24 s on 16 vCPUs (Intel Xeon Platinum 8488C)"}, {"method": "HSE06, corrected for spin–orbit coupling", "program": "our DFT code", "structure_from": "HSE06", "spin_orbit_shift_from": {"formation energy": "r²SCAN+SOC in our DFT code"}, "values": {"formation energy": -1.143}, "vCPU_hours": 0.72, "longest_run": "Our DFT code, HSE06+SOC single point with band energies (16 atoms, 24 k-points, bands at 2 k-points): 2.4 min on 16 vCPUs (AMD EPYC)"}]}, "without_a_value": [{"methods": ["HSE06 in VASP"], "why": "It gave no result. The electrons did not reach self-consistency."}]}